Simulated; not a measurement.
{"formula": "MgScO(BO3)", "space_group": "Pmc2_1", "property": "band gap", "method": {"name": "HSE06, without phonons or spin–orbit coupling, but for the values that name the coupling", "program": "dft", "known_error": "In our tests on crystals other than halides to which it gave 4 to 6 eV, HSE06 missed 14 measured band gaps by 0.4 eV on average, nearly always too narrow, and 28 edges of absorption by as much, either way."}, "notes": ["HSE06's band edges were sought on its k-mesh, at points where the ground state's bands lie at or near their edges, and where its own levels pointed to a narrower gap. So a place that symmetry doesn't fix is usually taken from those bands, and is only rough.", "Coordinates of k are in the reciprocal axes of the conventional cell."], "caution": "The crystal's structure or ground state is in some doubt; see the notes after the results.", "structure": {"cell": {"a": 3.217, "b": 9.445, "c": 9.432}, "sites": [["Mg", "2a", 0, 0.0596, 0], ["Mg", "2a", 0, 0.3163, 0.4782], ["Sc", "2b", 0.5, 0.1667, 0.7064], ["Sc", "2b", 0.5, 0.4451, 0.1983], ["B", "2a", 0, 0.3707, 0.9267], ["B", "2b", 0.5, 0.1249, 0.2724], ["O", "2a", 0, 0.1333, 0.5866], ["O", "2a", 0, 0.2412, 0.8639], ["O", "2a", 0, 0.381, 0.0728], ["O", "2a", 0, 0.497, 0.8495], ["O", "2b", 0.5, 0.0035, 0.3566], ["O", "2b", 0.5, 0.1082, 0.129], ["O", "2b", 0.5, 0.2583, 0.3348], ["O", "2b", 0.5, 0.3678, 0.611]], "relaxed_in": "r²SCAN", "starting_structure": "a calculated one from the Materials Project"}, "values": {"band_gap_eV": 5.29, "gap_type": "indirect", "valence_top_at": "near k = (0.17, 0.5, 0.28)", "conduction_bottom_at": "Γ", "least_direct_gap_eV": 5.37, "least_direct_gap_at": "near k = (0, 0.17, 0)", "band_gap_with_spin_orbit_eV": 5.29}, "ground_state": {"method": "r²SCAN", "program": "dft", "energy_above_hull_meV_per_atom": 18, "band_gap_eV": 3.95, "magnetic_order": "none"}, "notes_on_the_results": {"notes": ["Spin–orbit coupling doesn't change the gap in r²SCAN on this structure, and so is taken not to change HSE06's.", "The remaining notes are on the crystal's structure and ground state.", "The crystal lies 18 meV per atom above another structure of this formula, one from OQMD in space group Pnma."]}, "run_times": {"this_property": ["HSE06 single point with band energies (28 atoms, 24 k-points, bands at 7 k-points): 24 s on 16 vCPUs (AMD EPYC).", "r²SCAN+SOC single point with band energies (28 atoms, 32 k-points, with a search for the band edges over many further k-points): 76 s on 16 vCPUs (AMD EPYC).", "Together these used 27 vCPU-minutes.", "Of these, the runs added for a study of the band edges with spin–orbit coupling (methods run: r²SCAN+SOC) used 20 vCPU-minutes.", "A calculation may also rest on runs that weren't added for it."]}}